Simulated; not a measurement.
{"formula": "Sc2MgPd9", "space_group": "P4/mmm", "property": "optical response and colour of a metal", "method": {"name": "r²SCAN", "program": "dft", "known_error": "In our tests on 21 metals, its reflectance near 633 nm missed the measured one by 4 percentage points in the median, but by 19 to 28 in copper, TiN and AuAl₂, and in an earlier test by 38 in VN."}, "notes": ["The spectrum is that of independent particles, without local fields or spin–orbit coupling. The free electrons' damping isn't calculated, but taken as 0.1 eV. The transitions between bands are smeared by 0.1 eV, and their lifetimes, which would smooth peaks and dips, are left out.", "A reflectance is a flat surface's at normal incidence, and the colour is that of its mirror reflection in daylight. They and ε are means over polarisations. The film is free-standing and has that mean ε, and the sunlight is AM1.5G. The sphere is far smaller than the wavelength, and a value for a range is a mean over photon energy.", "The lowest plasmon is taken as the first energy at which ε₁ rises through zero with an ε₂ under 2, or under 5 if that zero is sharp. The strongest peak of energy loss can lie far higher. Over 8 eV ε₁ often grazes zero, so the plasmon can be many eV wide, and another zero could have counted. Its energy hasn't been tested against measurement."], "structure": {"cell": {"a": 3.959, "c": 11.894}, "sites": [["Sc", "2g", 0, 0, 0.3304], ["Mg", "1a", 0, 0, 0], ["Pd", "1c", 0.5, 0.5, 0], ["Pd", "2e", 0, 0.5, 0.5], ["Pd", "2h", 0.5, 0.5, 0.3336], ["Pd", "4i", 0, 0.5, 0.1656]], "relaxed_in": "r²SCAN", "starting_structure": "a calculated one from the Alexandria database"}, "values": {"unscreened_plasma_energy_of_free_electrons_eV": 4.58, "least_unscreened_plasma_energy_over_polarisations_eV": 3.82, "polarisation_of_plasmon_and_onset": "across c", "lowest_plasmon_eV": 8.8, "interband_onset_eV": null, "reflectance_percent": {"450 nm": 69, "550 nm": 59, "633 nm": 48, "650 nm": 46}, "permittivity_at_633_nm": {"ε1": 16, "ε2": 19}, "interband_ε2": {"0.5 eV": 61, "0.75 eV": 24, "1 eV": 13, "1.25 eV": 12, "1.5 eV": 14, "2 eV": 20, "3 eV": 11, "5 eV": 6.5}, "colour_CIELAB": {"L*": 81, "a*": -6, "b*": -9, "C*": 11}, "sunlight_absorbed_by_an_opaque_piece_percent": 42, "daylight_through_a_10_nm_film_percent": 13, "width_of_hyperbolic_range_eV": 0.0, "absorption_of_a_small_sphere_in_water_um2_per_um3": {"400 to 700 nm": 11, "700 to 1350 nm": 7.4}, "mean_interband_ε2_from_800_to_2500_nm": 20}, "ground_state": {"method": "r²SCAN", "program": "dft", "energy_above_hull_meV_per_atom": 4, "magnetic_order": "none"}, "notes_on_the_results": {"notes": ["The free electrons' plasma energy is 4.58 eV (4.9 across c and 3.8 along c). The plasmon is given for light polarised across c, where the crystal conducts best. That polarisation's ε₁ first rises through zero at 1.27 eV, but with an ε₂ of 13 that is too damped to count as a plasmon. The lowest zero that is sharp, or has little loss, is the plasmon at 8.80 eV.", "Up to 8 eV, the mean ε₂ of the transitions between bands has a local peak of 41 at 2.4 eV. For light polarised across c, the ε₂ of the transitions between bands is already over 1 at 0.3 eV, the lowest energy that is looked at, so no onset is given. A clear window, in which it stays under 1 just above the plasmon, is looked for only where the plasmon lies under 5 eV.", "Between 0.5 and 5 eV, a small sphere of it in water absorbs with its most prominent peak at 1.24 eV, where its cross-section for each volume is 10 μm² per μm³ and ε is −1.4 + 13i for the polarisation that absorbs most. By 5 eV that cross-section has risen further, to 82. The sphere's plasmon needs ε₁ near −3.5 and a small ε₂."]}, "run_times": {"this_property": ["r²SCAN single point with independent-particle optics (12 atoms, 324 k-points, 162-point k-mesh for the optics, 211 bands, k·p interpolation between the k-points): 3.7 min on 4 vCPUs (AMD EPYC)."]}}